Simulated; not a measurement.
{"formula": "Ba5Sb3O", "space_group": "I4/mcm", "property": "electric field gradients and quadrupole couplings", "method": {"name": "r²SCAN+rVV10", "program": "dft", "known_error": "In our tests on 74 crystals, none a known magnet or with a U, 83 quadrupole couplings lay typically 10% from the measured ones, but small ones can be far off, and in four salts with nearly degenerate d orbitals Fe's Mössbauer splittings were mostly 1.6 to 3 times too large."}, "notes": ["The gradients are for atoms at rest. Vzz is the tensor's principal value of largest size. A coupling is the size of eQVzz/h, for the isotope's tabulated quadrupole moment Q (Stone, IAEA, INDC(NDS)-0833, 2021). A site's number counts its element's sites in the structure's order.", "Spin–orbit coupling is left out, which can move the gradients at and beside Sb. In our tests it moved some heavy elements' by next to nothing, and Bi's in Bi₂Se₃ by over half.", "The gradients are those of the magnetic state, whose order, uneven filling of the orbitals or slight distortion can give a site a gradient or an asymmetry that the structure's symmetry forbids. Where it makes a site's atoms differ, the largest is given. An NQR line leaves out the hyperfine field of that order, which would split it.", "The remaining notes are on the crystal's structure and ground state.", "r²SCAN+rVV10 can choose the wrong magnetic order, or give one to a crystal that really has none."], "caution": "The crystal's structure or ground state is in some doubt; see the notes after the results.", "values": {"sites": {"Ba1": {"Vzz_1e21_V_per_m2": 9.37, "asymmetry": 0.02, "isotope": "137Ba", "quadrupole_coupling_size_MHz": 53.5, "highest_NQR_line_MHz": 26.7}, "Ba2": {"Vzz_1e21_V_per_m2": -14.0, "asymmetry": 0.4, "isotope": "137Ba", "quadrupole_coupling_size_MHz": 79.7, "highest_NQR_line_MHz": 40.9}, "Sb1": {"Vzz_1e21_V_per_m2": 2.95, "asymmetry": 0.01, "Vzz_axis": "along c (towards a neighbouring Ba)", "isotope": "121Sb", "quadrupole_coupling_size_MHz": 38.7, "highest_NQR_line_MHz": 11.6}, "Sb2": {"Vzz_1e21_V_per_m2": 28.0, "asymmetry": 0.05, "Vzz_axis": "at right angles to c (towards a neighbouring Sb)", "isotope": "121Sb", "quadrupole_coupling_size_MHz": 368, "highest_NQR_line_MHz": 110}, "O": {"Vzz_1e21_V_per_m2": -0.41, "asymmetry": 0.04, "isotope": "17O", "quadrupole_coupling_size_MHz": 0.255, "highest_NQR_line_MHz": 0.077}}}, "structure": {"cell": {"a": 9.148, "c": 15.835}, "sites": [["Ba", "4c", 0, 0, 0], ["Ba", "16l", 0.1528, 0.6528, 0.1529], ["Sb", "4a", 0, 0, 0.25], ["Sb", "8h", 0.3648, 0.8648, 0], ["O", "4b", 0, 0.5, 0.25]], "relaxed_in": "r²SCAN+rVV10", "starting_structure": "a calculated one from the Open Quantum Materials Database"}, "ground_state": {"method": "r²SCAN+rVV10", "program": "dft", "energy_above_hull_meV_per_atom": 15, "magnetic_order": "antiferromagnetic"}, "notes_on_the_results": {"notes": ["By Löwdin's projections, Sb1's p orbital along the axis of Vzz holds 1.34 electrons, and the two across it 1.35 each on average; Sb2's p orbital along the axis of Vzz holds 1.08 electrons, and the two across it 1.37 each on average. These counts move charge from anions to cations, so they compare only between sites with like neighbours, and to about 0.03 electron. In our tests such counts followed large changes of a gradient, but not always those of about 10%.", "The remaining notes are on the crystal's structure and ground state.", "The ground state's band edges weren't searched for again with spin–orbit coupling, so its gap with that may be too wide.", "In r²SCAN+rVV10, a gap as narrow as this crystal's is often half the real one, or less."]}, "run_times": {"this_property": ["r²SCAN+rVV10 single point with electric field gradients (36 atoms, 64 k-points, spin-polarised): 2.2 min on 16 vCPUs (AMD EPYC).", "r²SCAN+rVV10 single point (36 atoms, 64 k-points, spin-polarised): 3.7 min on 16 vCPUs (AMD EPYC).", "Together these used 95 vCPU-minutes."]}}